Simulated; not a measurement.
{"formula": "Tl5Hg2I4Br5", "space_group": "I4/mcm", "property": "relaxed structure and formation energy", "method": {"name": "r²SCAN+rVV10", "program": "our DFT code"}, "notes": ["A learned potential took the relaxation's first steps, and DFT finished it. No distortion of lower symmetry was looked for, except any that an order of spins or orbitals brings, so the crystal may be unstable against one.", "The values with spin–orbit coupling rest on a further run, with no atom moved. All the others leave it out. In our tests on six compounds, our DFT code and VASP differed by 0.01 eV per atom on average in the coupling's effect on the formation energy.", "The hull is built from a list of measured and predicted phases of these elements, in the same method. Most of those were relaxed by a learned potential and then loosely by DFT, which in a few left the potential's cell as it was.", "Without spin–orbit coupling, which lowers free atoms of Tl, Pb, Bi and Po, the cohesive energy is too high.", "A label such as Tl1 counts that element's sites, in the structure's order.", "Our list of phases has no other structure of this formula, so none was compared.", "Without spin–orbit coupling, the gap in r²SCAN+rVV10 of a halide of Tl or Pb is typically about 10% too narrow.", "With spin–orbit coupling a gap in r²SCAN+rVV10 is usually too narrow, so it needn't be nearer the real one than the gap without."], "caution": "Some of these results are doubtful; see the notes after them.", "structure": {"cell": {"a": 8.524, "c": 30.334}, "sites": [["Tl", "4a", 0, 0, 0.25], ["Tl", "8f", 0, 0, 0.1084], ["Tl", "8h", 0.148, 0.648, 0], ["Hg", "8g", 0, 0.5, 0.1408], ["I", "16l", 0.1927, 0.6927, 0.1891], ["Br", "4c", 0, 0, 0], ["Br", "16l", 0.1583, 0.6583, 0.425]], "relaxed_in": "r²SCAN+rVV10", "before_relaxation": {"source": "a measured one from the Crystallography Open Database", "space_group": "I4/mcm", "cell": {"a": 8.561, "c": 30.227}, "sites": [["Tl", "4a", 0, 0, 0.25], ["Tl", "8f", 0, 0, 0.1092], ["Tl", "8h", 0.15, 0.65, 0], ["Hg", "8g", 0, 0.5, 0.1417], ["I", "16l", 0.1897, 0.6897, 0.1894], ["Br", "4c", 0, 0, 0], ["Br", "16l", 0.1569, 0.6569, 0.424]]}}, "values": {"formation_energy_eV_per_atom": -0.728, "energy_above_hull_meV_per_atom": 0, "cohesive_energy_eV_per_atom": 2.38, "band_gap_eV": 2.32, "gap_is_direct": false, "least_direct_gap_eV": 2.35, "density_g_per_cm3": 7.02, "volume_Å3_per_atom": 34.44, "magnetic_order": "none", "formation_energy_with_spin_orbit_eV_per_atom": -0.672, "band_gap_with_spin_orbit_eV": 2.16, "least_direct_gap_with_spin_orbit_eV": 2.19, "dimensions_of_bonding": 3, "is_polar": false, "nearest_neighbours_Å": {"Hg–I": 2.75, "Hg–Br": 2.76, "Tl–Br": 3.25, "Tl–I": 3.6}, "neighbours": {"Tl1": "8 I at 3.60 Å", "Tl2": "5 Br (1 at 3.29 and 4 at 3.37 Å)", "Tl3": "8 Br (2 at 3.25, 2 at 3.26 and 4 at 3.46 Å) and 1 Tl at 3.57 Å", "Hg": "2 I at 2.75 Å and 2 Br at 2.76 Å [HgI₂Br₂ tetrahedron, angles 87 to 116°]", "I": "1 Hg at 2.75 Å and 2 Tl at 3.60 Å", "Br1": "6 Tl (4 at 3.25 and 2 at 3.29 Å)", "Br2": "1 Hg at 2.76 Å and 5 Tl (1 at 3.26, 2 at 3.37 and 2 at 3.46 Å)"}, "lowest_mixture_of_other_formulas": [{"formula": "Tl4HgBr6", "space_group": "P4/mnc", "share_of_atoms": 0.573, "formation_energy_eV_per_atom": -0.865, "structure_is_from": "the Materials Project"}, {"formula": "Tl4HgI6", "space_group": "P4/mnc", "share_of_atoms": 0.286, "formation_energy_eV_per_atom": -0.641, "structure_is_from": "the Materials Project"}, {"formula": "HgI2", "space_group": "Cmc2_1", "share_of_atoms": 0.141, "formation_energy_eV_per_atom": -0.332, "structure_is_from": "the Materials Project"}], "energy_above_that_mixture_meV_per_atom": -3}, "measured": ["Measured at an unlisted temperature: a = 8.561 Å and c = 30.227 Å (Pavlyuk et al., Acta Crystallographica C, 2014; COD 2019549). The relaxed volume is 0.5% smaller. In the measured cell, the relaxed fractional coordinates put every atom within 0.04 Å of its measured place.", "Measured: volume 34.62 Å³/atom (293 K, diffraction)."], "notes_on_the_results": {"notes": ["Through its 8 I, Tl1 shares edges with 4 Tl, and corners with 8 Hg. Through its 5 Br, Tl2 shares faces with 4 Tl, and corners with 9 Tl (Tl–Br–Tl 127 to 180°) and 4 Hg. Through its 8 Br, Tl3 shares faces with 9 Tl, edges with 2 Hg, and corners with 6 Tl and 2 Hg. Through its 2 I and 2 Br, Hg shares edges with 2 Tl, and corners with 10 Tl.", "The formation energy is relative to hcp Tl, solid Hg, solid I₂ and solid Br₂.", "The relaxed crystal is itself among the listed phases, and the Materials Project or the COD lists a sample in its space group.", "No moments survive from a start with parallel spins.", "The band gap is indirect, from Γ to the zone-boundary point k = (0.5, 0.5, 0). The least direct gap lies at Γ. Here k is in the reciprocal axes of the conventional cell.", "Its band edges weren't searched for again with spin–orbit coupling, so its gap with that may be too wide."], "on_the_method": {"known_error": "On compounds with a large volume per atom in our tests, it missed measured formation enthalpies by 0.06 eV per atom and volumes by 1.7% on average. Its competing phases and elements may have used any of our builds. Put on one zero, their energies agreed within 0.13 meV per atom in nine of ten, but about one magnetic run in fifty ended in another state."}}, "run_times": {"relaxation_and_ground_state": ["The learned potential PET-MAD, first guess at the structure, which DFT may not use (32 atoms): 11 s on 4 vCPUs (AMD EPYC).", "Our DFT code, r²SCAN+rVV10 single point (32 atoms, 9 k-points, spin-polarised): 17 s on 16 vCPUs (AMD EPYC).", "Our DFT code, r²SCAN+rVV10 single point (32 atoms, 9 k-points): 18 s on 4 vCPUs (AMD EPYC).", "Our DFT code, r²SCAN+rVV10 relaxation, 2 runs (32 atoms): 20 s (36 k-points, 2 steps) and 21 s (9 k-points, 8 steps) on 16 vCPUs (AMD EPYC).", "Our DFT code, r²SCAN+rVV10 single point with band energies, 3 runs (32 atoms, 9 k-points): from 18 s (bands at 10 k-points) to 29 s (bands at 26 k-points) on 16 vCPUs (AMD EPYC), summing to 74 s.", "Our DFT code, r²SCAN+rVV10+SOC single point with band energies (32 atoms, 9 k-points, bands at 8 k-points): 42 s on 16 vCPUs (AMD EPYC).", "Together these used 48 vCPU-minutes."]}}